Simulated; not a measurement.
{"formula": "Sr3H5Br", "space_group": "Cmcm", "property": "refractive index and optical absorption", "method": {"name": "r²SCAN by independent particles, moved to HSE06's gap, without excitons, local fields, phonons or spin–orbit coupling", "program": "dft", "known_error": "In our tests on 54 crystals with direct gaps over 1.2 eV, it missed the refractive index measured below the gap by 3% on average, while Abbe numbers were about a quarter too high, and absorption near the edge was often only half the measured."}, "notes": ["The onsets share the error of HSE06's gap. In our tests on 150 semiconductors to which it gave 1 to 4 eV, HSE06 missed the measured gap by 0.3 eV on average, and was up to about 1 eV too narrow in ionic ones.", "The remaining notes are on the crystal's structure and ground state.", "The gap in r²SCAN is typically 20 to 30% too narrow, by our tests."], "structure": {"cell": {"a": 4.023, "b": 13.23, "c": 11.702}, "sites": [["Sr", "4c", 0, 0.0885, 0.25], ["Sr", "8f", 0, 0.3761, 0.0405], ["H", "4a", 0, 0, 0], ["H", "8f", 0, 0.1926, 0.0661], ["H", "8f", 0, 0.4578, 0.6421], ["Br", "4c", 0, 0.8318, 0.25]], "relaxed_in": "r²SCAN", "starting_structure": "a calculated one from the Alexandria database"}, "values": {"refractive_index_at_long_wavelengths": 1.91, "electronic_permittivity": 3.65, "refractive_index_at_589_nm": 1.97, "refractive_index_at_589_nm_by_polarisation": {"along a": 1.97, "along b": 1.97, "along c": 1.98}, "birefringence_at_long_wavelengths": 0.012, "birefringence_at_589_nm": 0.018, "abbe_number": 20, "onset_of_direct_absorption_at_1_per_μm_eV": 4.11, "onset_above_band_gap_eV": 0.74, "onset_of_direct_absorption_at_10_per_μm_eV": 4.32, "direct_absorption_at_589_nm_per_μm": 0, "efficiency_of_an_ideal_solar_cell_0.5_μm_thick_by_direct_absorption_percent": 0.1}, "ground_state": {"method": "r²SCAN", "program": "dft", "energy_above_hull_meV_per_atom": 22, "magnetic_order": "none"}, "notes_on_the_results": {"notes": ["Every transition is moved up by 0.42 eV, which makes the least direct gap 3.60 eV, as in HSE06. The band gap in HSE06 is 3.37 eV, and without phonons nothing is absorbed between the two.", "The transition across r²SCAN's least direct gap, at Γ, is weak: its Kane energy 2|p|²/m is 0.12 eV, as a mean over polarisations (0.00 along a, 0.00 along b and 0.37 along c). The first transition at that point whose mean Kane energy is 1 eV or more lies 0.56 eV higher.", "Direct absorption that is under 1 per μm, but can still matter in a thick piece, begins at the least direct gap of 3.60 eV.", "Some polarisation reaches 1 per μm at 3.93 eV, and at 4.40 eV all of them do, a spread of 0.48 eV. By axis, it is first reached at 4.40 eV along a, 4.23 eV along b and 3.93 eV along c. In between, the strongest absorption falls back to 1.5 per μm, at 4.06 eV.", "Up to 11 eV, the mean ε₂, smoothed by 0.1 eV, has peaks of 5.2 at 6.5 eV and 3.2 at 9.3 eV."]}, "run_times": {"this_property": ["HSE06 single point with band energies (18 atoms, 48 k-points, bands at 1 k-point): 16 s on 16 vCPUs (AMD EPYC).", "r²SCAN single point with independent-particle optics (18 atoms, 80 k-points, 40-point k-mesh for the optics, 135 bands, k·p interpolation between the k-points): 76 s on 4 vCPUs (Intel Xeon).", "r²SCAN single point with independent-particle optics (18 atoms, 80 k-points, 1 k-point for the optics, 61 empty bands): 18 s on 4 vCPUs (AMD EPYC).", "Together these used 11 vCPU-minutes."]}}